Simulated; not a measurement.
{"material": "amorphous SiO₂/largely crystalline HfO₂ with an oxide layer of 75% Sn and 25% Ag", "family": "dipole layers between amorphous silica and largely crystalline hafnia", "design": {"dopant": "Sn", "codopant": "Ag", "share": 25}, "added_cations_1e14_per_cm2": {"Ag": 1.81, "Sn": 5.44}, "method": "Learned potentials made this structure. NEP89 quenched the two films, and PET-MAD relaxed them, and then, with every mass set to 25 u, melted the middle of the stack at 5000 K, held it at 3200 K for 4.5 ps, cooled it to 1400 K in 9 ps and then to 100 K, and relaxed it. r²SCAN at 500 eV (PAW, Γ point, dipole correction) then relaxed it for up to 12 steps, towards 0.12 eV/Å. Atoms tagged 0 stayed where the potentials put them, and those tagged 2 moved as one body. The undoped stacks' and crystalline oxides' values were calculated beforehand in the DFT code, with the same PAW files. A threshold shift is the vacuum step of a blank, which is the same stack with a layer of HfO₂, less this stack's.", "check_against_measurements": "This method missed its check: for six elements, differences between mean shifts were 0.32 V off, where 0.25 was allowed and predicting no change gives 0.44. That supports a large change's direction, and not its size. The other quantities are unchecked. No measured shift was compared for Ag. No measured shift was compared for Sn.", "limits": "There is no silicon channel, gate metal or fixed charge, and the layer was put at the interface by hand. The potentials have no explicit long-range electrostatics. PET-MAD's energies favour large dipoles more than r²SCAN's do, so it probably exaggerates differences between layers. The slab's free faces can set its gap. The melt's height is fixed by an assumed volume for each oxide, which the added thickness mostly repeats.", "note": "This is one small glass. Its step scatters from glass to glass by 0.6 to 1.2 V, depending on the layer, so only the mean of many is a prediction. A state's shares are as the DFT code divides it among the atoms, and another division would give other shares.", "zero_of_the_shifts": "The blank only adds HfO₂ to HfO₂, which should shift nothing, yet its vacuum step lies 0.26 ± 0.05 V from that of the stack with no layer, for an unknown cause. So the zero of these shifts is unsure by about that much, and those from the blank were mostly more negative than the measured ones. This layer's mean shift is negative from the blank and positive from the stack with no layer, so the calculation doesn't show which way it moves a threshold.", "threshold_shift_of_all_cells_V": {"mean": -0.268, "standard_error": 0.071, "cells": 116, "mean_from_the_stack_with_no_layer": 0.018}, "r2SCAN": {"vacuum_step_hafnia_less_silica_eV": -1.713, "slab_gap_eV": 3.079, "highest_filled_state_shares": {"Si": 0.0, "O": 0.45, "Hf": 0.02, "Sn": 0.13, "Ag": 0.4}, "lowest_empty_state_shares": {"Si": 0.01, "O": 0.55, "Hf": 0.09, "Sn": 0.31, "Ag": 0.04}, "threshold_shift_V": 0.752, "largest_force_left_eV_per_angstrom": 0.087, "dopants": {"Ag": {"effective_coordination_number": 4.2, "oxygen_bond_angstrom": 2.528, "share_of_its_oxygens_on_Si": 0.55, "share_of_its_oxygens_on_Hf": 0.55}, "Sn": {"effective_coordination_number": 4.54, "oxygen_bond_angstrom": 2.027, "share_of_its_oxygens_on_Si": 0.24, "share_of_its_oxygens_on_Hf": 0.67}}, "Si_O_Si_bridges": 43, "oxygens_on_one_Si": 10, "O_O_bonds": 1}, "structure_from_the_learned_potentials": {"cell_angstrom": [10.5, 10.5, 29.0], "elements": "Si O Si O O Si Si O Si O O O O Si O Si O O O O Si O Si O O Si Si Si O O O O Si O O Si O O O Si O O O Si O Si O O O O O O O Si Si O O O O O O O Si Si Si O Si O O Si O O Hf Hf Hf Hf Hf O O O Hf Hf O Hf Hf O O O O O O Hf O O O O O O Hf Hf O Hf O O O O O O Hf O O O Hf O Hf O Hf Hf O O O O O Hf O Hf O O O O O Hf Hf O Hf Hf O O O O O O O O Sn O O O O O O O O Sn Sn O Sn O Ag O Sn O Ag O Sn", "tags": "111100101001000000000101111000010101001010100010101100110001111111110011222122222111221121121212111112121112121222121121221212121221122121112122111111111111111111111", "positions_angstrom": [[7.087, 5.06, 9.792], [4.923, 2.635, 11.778], [0.813, 1.56, 11.494], [10.01, 7.242, 12.128], [0.617, 8.298, 5.703], [5.634, 7.336, 8.383], [5.993, 3.767, 12.228], [6.863, 6.361, 8.833], [9.619, 7.813, 10.64], [8.092, 10.269, 7.779], [0.619, 5.64, 5.838], [5.11, 8.205, 9.653], [3.835, 1.949, 5.212], [0.667, 4.243, 6.668], [4.625, 6.351, 7.557], [8.202, 0.136, 6.184], [4.425, 3.103, 7.454], [7.179, 9.641, 5.372], [0.771, 4.534, 8.267], [8.822, 2.155, 8.413], [4.677, 1.736, 8.292], [6.675, 3.819, 8.782], [8.435, 2.931, 7.046], [2.682, 9.347, 9.434], [6.067, 4.943, 11.06], [2.624, 5.525, 10.945], [3.569, 2.716, 10.89], [1.352, 7.004, 6.298], [7.817, 1.752, 6.062], [5.42, 7.312, 5.211], [9.778, 3.491, 6.346], [0.285, 8.879, 10.309], [3.579, 0.453, 5.855], [6.189, 9.743, 12.065], [2.006, 3.444, 6.236], [3.61, 8.304, 10.237], [9.753, 10.49, 5.704], [1.272, 7.04, 7.932], [3.175, 6.77, 10.1], [5.799, 8.831, 5.777], [3.519, 8.7, 11.798], [2.869, 7.014, 5.75], [2.228, 2.339, 11.706], [7.788, 0.97, 8.827], [6.238, 1.427, 8.616], [0.658, 9.84, 6.2], [8.543, 4.653, 10.434], [2.009, 0.063, 5.646], [9.562, 4.757, 12.875], [0.725, 9.852, 7.809], [7.912, 0.526, 10.372], [8.177, 8.503, 10.826], [3.978, 0.544, 7.433], [3.627, 3.347, 6.058], [9.548, 6.291, 13.392], [0.908, 0.826, 10.039], [5.976, 8.555, 7.37], [4.214, 4.76, 5.459], [7.401, 4.099, 7.569], [2.781, 5.639, 12.537], [9.671, 6.759, 9.394], [3.808, 1.742, 9.646], [8.942, 3.762, 11.764], [0.568, 5.988, 9.0], [7.718, 9.91, 11.55], [3.363, 4.224, 10.358], [1.153, 9.872, 9.363], [10.039, 2.594, 11.503], [4.566, 9.791, 5.294], [4.319, 6.324, 5.954], [8.585, 10.318, 12.826], [1.073, 5.586, 10.49], [6.926, 4.504, 22.257], [9.513, 2.75, 23.356], [4.263, 9.753, 23.348], [1.196, 6.059, 16.154], [9.515, 9.75, 23.353], [8.366, 1.004, 23.781], [5.517, 6.251, 21.773], [2.795, 6.252, 21.968], [1.679, 4.503, 22.26], [3.385, 6.008, 19.77], [0.75, 0.501, 12.72], [0.174, 6.445, 19.514], [9.512, 6.249, 23.355], [5.557, 4.506, 23.732], [1.705, 2.843, 17.905], [10.477, 7.165, 17.409], [0.306, 8.005, 23.722], [4.392, 1.822, 18.919], [2.212, 4.404, 15.28], [1.679, 8.004, 22.252], [0.683, 9.461, 15.256], [8.365, 4.503, 23.784], [2.858, 7.023, 15.376], [0.306, 4.499, 23.73], [7.514, 3.165, 12.328], [7.14, 8.052, 20.164], [4.294, 7.269, 16.932], [9.939, 9.117, 17.063], [7.068, 0.949, 20.079], [6.928, 7.998, 22.254], [7.394, 6.105, 17.292], [2.792, 2.755, 21.972], [4.961, 5.54, 15.961], [1.621, 4.856, 20.078], [9.812, 0.009, 18.726], [0.268, 2.745, 21.774], [6.028, 2.687, 19.537], [8.047, 6.249, 21.962], [2.578, 6.28, 17.915], [5.514, 2.761, 21.772], [6.93, 1.003, 22.254], [2.792, 9.754, 21.96], [2.722, 2.704, 19.474], [5.555, 1.005, 23.721], [7.014, 6.288, 19.26], [8.157, 9.757, 19.661], [8.366, 7.996, 23.781], [9.054, 5.397, 19.097], [8.042, 2.755, 21.967], [3.116, 8.007, 23.779], [3.98, 9.178, 17.138], [4.263, 2.755, 23.358], [1.806, 0.963, 20.146], [1.677, 1.003, 22.254], [2.502, 1.36, 15.703], [3.116, 1.002, 23.78], [5.049, 6.743, 18.792], [0.265, 9.754, 21.768], [5.557, 8.004, 23.725], [2.628, 9.969, 15.887], [1.012, 9.714, 19.607], [3.115, 4.506, 23.789], [4.264, 6.254, 23.358], [3.766, 5.388, 14.25], [5.515, 9.749, 21.765], [3.856, 9.699, 14.368], [9.817, 8.262, 19.743], [4.14, 4.217, 19.742], [0.272, 6.248, 21.775], [1.861, 7.822, 20.104], [0.306, 0.998, 23.728], [8.039, 9.75, 21.972], [4.962, 8.699, 13.151], [5.231, 6.828, 13.62], [6.742, 4.542, 20.15], [7.278, 3.0, 17.98], [1.386, 9.551, 17.676], [8.727, 9.753, 15.54], [7.689, 4.269, 15.421], [8.102, 6.786, 13.914], [0.174, 6.515, 14.529], [9.928, 0.229, 14.189], [6.736, 6.074, 15.155], [10.446, 4.42, 16.658], [6.721, 9.905, 16.192], [10.061, 1.9, 15.263], [6.784, 2.146, 15.727], [6.058, 7.986, 15.847], [1.183, 2.784, 16.02], [7.818, 9.171, 17.804], [1.525, 8.426, 12.993], [5.414, 4.302, 13.638], [8.525, 4.392, 17.25]]}, "structure_after_r2SCAN": {"cell_angstrom": [10.5, 10.5, 29.0], "elements": "Si O Si O O Si Si O Si O O O O Si O Si O O O O Si O Si O O Si Si Si O O O O Si O O Si O O O Si O O O Si O Si O O O O O O O Si Si O O O O O O O Si Si Si O Si O O Si O O Hf Hf Hf Hf Hf O O O Hf Hf O Hf Hf O O O O O O Hf O O O O O O Hf Hf O Hf O O O O O O Hf O O O Hf O Hf O Hf Hf O O O O O Hf O Hf O O O O O Hf Hf O Hf Hf O O O O O O O O Sn O O O O O O O O Sn Sn O Sn O Ag O Sn O Ag O Sn", "tags": "111100101001000000000101111000010101001010100010101100110001111111110011222122222111221121121212111112121112121222121121221212121221122121112122111111111111111111111", "positions_angstrom": [[7.128, 5.091, 9.795], [5.024, 2.723, 11.725], [0.928, 1.772, 11.393], [10.24, 7.386, 12.006], [0.617, 8.298, 5.703], [5.634, 7.336, 8.383], [6.086, 3.83, 12.237], [6.863, 6.361, 8.833], [9.702, 7.949, 10.579], [8.092, 10.269, 7.779], [0.619, 5.64, 5.838], [5.124, 8.191, 9.662], [3.835, 1.949, 5.212], [0.667, 4.243, 6.668], [4.625, 6.351, 7.557], [8.202, 0.136, 6.184], [4.425, 3.103, 7.454], [7.179, 9.641, 5.372], [0.771, 4.534, 8.267], [8.822, 2.155, 8.413], [4.677, 1.736, 8.292], [6.715, 3.821, 8.817], [8.435, 2.931, 7.046], [2.738, 9.507, 9.496], [6.159, 5.02, 11.101], [2.693, 5.612, 10.922], [3.68, 2.886, 10.827], [1.352, 7.004, 6.298], [7.817, 1.752, 6.062], [5.42, 7.312, 5.211], [9.778, 3.491, 6.346], [0.278, 9.095, 10.264], [3.579, 0.453, 5.855], [6.373, 9.914, 12.2], [2.006, 3.444, 6.236], [3.651, 8.426, 10.274], [9.753, 10.49, 5.704], [1.272, 7.04, 7.932], [3.017, 6.966, 10.131], [5.799, 8.831, 5.777], [3.695, 8.808, 11.833], [2.869, 7.014, 5.75], [2.294, 2.622, 11.61], [7.788, 0.97, 8.827], [6.238, 1.427, 8.616], [0.658, 9.84, 6.2], [8.604, 4.721, 10.399], [2.009, 0.063, 5.646], [9.601, 4.974, 12.84], [0.725, 9.852, 7.809], [7.966, 0.58, 10.37], [8.237, 8.562, 10.84], [3.978, 0.544, 7.433], [3.627, 3.347, 6.058], [9.698, 6.532, 13.28], [0.995, 1.021, 9.946], [5.976, 8.555, 7.37], [4.214, 4.76, 5.459], [7.401, 4.099, 7.569], [2.953, 5.703, 12.504], [9.756, 6.827, 9.409], [3.833, 1.817, 9.651], [9.024, 3.912, 11.766], [0.613, 5.983, 9.018], [7.853, 9.989, 11.568], [3.563, 4.405, 10.28], [1.21, 10.025, 9.336], [10.118, 2.746, 11.514], [4.566, 9.791, 5.294], [4.319, 6.324, 5.954], [8.855, 10.404, 12.738], [1.137, 5.492, 10.486], [7.136, 5.163, 22.086], [9.723, 3.41, 23.185], [4.472, 10.412, 23.178], [1.415, 6.489, 15.973], [9.725, 10.409, 23.182], [8.576, 1.663, 23.61], [5.726, 6.911, 21.602], [3.005, 6.912, 21.797], [1.889, 5.163, 22.089], [3.66, 6.648, 19.643], [0.95, 0.711, 12.621], [0.444, 7.048, 19.274], [9.722, 6.908, 23.184], [5.767, 5.165, 23.561], [1.843, 3.335, 17.774], [10.731, 7.637, 17.214], [0.516, 8.665, 23.551], [4.556, 2.484, 18.747], [2.415, 4.792, 15.254], [1.889, 8.663, 22.081], [0.838, 9.823, 15.172], [8.575, 5.163, 23.613], [3.08, 7.386, 15.189], [0.516, 5.158, 23.559], [7.621, 3.271, 12.366], [7.368, 8.686, 20.014], [4.443, 7.75, 16.752], [10.095, 9.582, 17.02], [7.223, 1.629, 19.921], [7.138, 8.658, 22.083], [7.661, 6.775, 17.086], [3.002, 3.415, 21.801], [5.208, 6.002, 15.896], [1.864, 5.475, 19.91], [9.944, 0.668, 18.615], [0.478, 3.405, 21.603], [6.18, 3.37, 19.372], [8.257, 6.909, 21.791], [2.792, 6.856, 17.799], [5.723, 3.421, 21.602], [7.139, 1.663, 22.083], [3.002, 10.413, 21.79], [2.892, 3.354, 19.324], [5.765, 1.664, 23.55], [7.278, 6.943, 19.082], [8.263, 10.447, 19.468], [8.576, 8.655, 23.61], [9.279, 6.032, 18.932], [8.251, 3.414, 21.796], [3.326, 8.666, 23.608], [4.133, 9.653, 16.969], [4.473, 3.414, 23.187], [2.013, 1.612, 19.993], [1.886, 1.662, 22.083], [2.663, 1.85, 15.524], [3.326, 1.661, 23.609], [5.294, 7.338, 18.607], [0.474, 10.414, 21.597], [5.766, 8.663, 23.554], [2.754, 10.461, 15.75], [1.165, 10.385, 19.459], [3.325, 5.166, 23.618], [4.474, 6.913, 23.187], [4.009, 5.6, 14.179], [5.725, 10.408, 21.594], [3.911, 10.079, 14.22], [10.019, 8.883, 19.341], [4.37, 4.853, 19.598], [0.481, 6.908, 21.604], [2.033, 8.48, 19.946], [0.516, 1.658, 23.557], [8.248, 10.41, 21.801], [5.094, 8.914, 13.244], [5.449, 6.986, 13.465], [6.955, 5.22, 19.979], [7.443, 3.627, 17.827], [1.518, 10.153, 17.543], [8.898, 10.241, 15.479], [7.887, 4.823, 15.285], [8.32, 7.208, 13.77], [0.35, 6.778, 14.384], [10.114, 0.57, 14.075], [6.941, 6.604, 15.03], [10.614, 4.875, 16.544], [6.885, 10.499, 15.964], [10.249, 2.305, 15.061], [6.809, 2.757, 15.45], [6.154, 8.589, 15.419], [1.304, 3.212, 15.9], [7.868, 9.784, 17.658], [1.609, 8.758, 12.869], [5.49, 4.315, 13.665], [8.705, 4.973, 17.102]]}, "run_times": ["melt and quench of 2 cells with the learned potential PET-MAD, 64 runs (165 atoms): 2,189 to 5,012 s each on 4 vCPUs (AMD EPYC, Intel Xeon).", "r²SCAN relaxation, 127 runs (165 atoms): 136 to 1,533 s each on 16 vCPUs (AMD EPYC, Intel Xeon).", "HSE06 single point, 4 runs (165 atoms): 758 to 1,166 s each on 16 vCPUs (Intel Xeon)."]}